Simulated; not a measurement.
{"formula": "Y4Ga3Sn", "space_group": "Pmm2", "property": "magnetic moments under pressure", "method": {"name": "r²SCAN, from cells of slightly less and more volume with the shape and atoms relaxed, at 0 K", "program": "dft", "known_error": "In our tests of r²SCAN on three strongly magnetic metals, the net moment's fall with pressure was within 12% of the measured one in two of them, but three times too small in YFe₂, and in 29 crystals whose d ln m/d ln V was 1 or more, another meta-GGA found no magnetic order in half, and typically differed by a factor of two in the rest."}, "notes": ["The values leave out spin–orbit coupling."], "caution": "The crystal's structure or ground state is in some doubt; see the notes after the results.", "structure": {"cell": {"a": 4.114, "b": 4.394, "c": 10.985}, "sites": [["Y", "1a", 0, 0, 0], ["Y", "1b", 0, 0.5, 0.4908], ["Y", "1c", 0.5, 0, 0.7091], ["Y", "1d", 0.5, 0.5, 0.2228], ["Ga", "1a", 0, 0, 0.281], ["Ga", "1b", 0, 0.5, 0.767], ["Ga", "1c", 0.5, 0, 0.4288], ["Sn", "1d", 0.5, 0.5, 0.9313]], "relaxed_in": "r²SCAN", "starting_structure": "a calculated one from the Alexandria database"}, "values": {"log_moment_slope_with_log_volume": 0.05, "hydrostatic_bulk_modulus_GPa": 71.8}, "ground_state": {"method": "r²SCAN", "program": "dft", "energy_above_hull_meV_per_atom": 10, "magnetic_order": "ferromagnetic", "kind_of_order_is_decided_in_this_method": false}, "notes_on_the_results": {"notes": ["With 2% less and more volume (steps of 0.02 in ln V), and the shape and atoms relaxed, in the same magnetic order, the pressure changes by +1.49 and −1.38 GPa, which is a bulk modulus of 71.8 GPa. Each 1% of volume changes a by 0.32%, b by 0.36% and c by 0.32%.", "The integral of the spin density's size, which is 0.17 μB per atom, changes by −0.08% when squeezed and by +0.11% when stretched, so d ln m/d ln V is 0.05. The net moment changes by 0.000 and +0.001 μB per formula unit.", "The remaining notes are on the crystal's structure and ground state.", "The magnetic order is undecided, since the lowest states are too close to rank with confidence. DFT often gives a metal weak moments that the real one lacks, so this one's may not be real."]}, "run_times": {"this_property": ["r²SCAN relaxation in a fixed cell, 6 runs (8 atoms, 432 k-points, spin-polarised): from 26 s (2 steps) to 4.0 min (4 steps) on 16 vCPUs, summing to 10 min."]}}